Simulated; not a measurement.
{"series": "the step X• + H₂ → X–H + H (X is the site's own atom), at the dangling bonds in a stack of Hf₀.₅Zr₀.₅O₂/SiO₂ on Si(001)", "what_changes": "the site", "about": "These values are gathered from the members' own records, and the series may have further members that aren't given here. A pair of members is compared in the methods that have both. The methods disagree on it if two put it in opposite orders, each by more than any stated margin, and it's otherwise too close to tell if one is within that margin. Signs are counted likewise. A percentage is null where the mean size is within the margin. Agreement between methods doesn't show that they're right.", "quantities": [{"quantity": "the barrier from the start, in eV", "methods_and_checks": ["Plane-wave PAW DFT, with waves that fade out about a cutoff of 510 eV and end at 561, the one k-point (¼, ¼, ¼) and 0.01 eV of Gaussian smearing. A learned potential proposed each route, and r²SCAN and HSE06 each relaxed its ends and its elastic band, unless a member's note says otherwise. The other hybrids are single points on HSE06's path, and the other functionals on r²SCAN's. Each member has its own lowest route, so the partner atoms can differ, as well as what the series changes. A route has a start and an end. Each is this route's own local minimum, with the reactants or the products side by side, and their lowest form can lie well under it. A site alone was relaxed once from the clean stack's structure, with no search for lower forms. Against 10 measured activation energies of H₂'s reaction with dangling bonds and of the H's loss, with zero-point terms, HSE06 was 0.35 eV off on average (16% of their size). That missed our marks, but beat predicting no change between like cases. The others' mean misses were: HISS 0.36 eV (17%), r²SCAN 0.39 eV (18%). At the Si and Ge of a channel, its barriers counted from H₂ in the gas were on average 0.33 eV too low (21%), and its energies to free an H atom 0.48 eV too high (18%). Some of the measured barriers count from H₂ dissolved in the oxide, which could move that first error by 0.1 eV (6%) either way. Those are all in Si, SiGe, SiC or SiO₂, and no other material's, passivant's or step's energy was checked."], "members": [{"member": "a dangling bond on Si, backed by two Si and one O, at H102, 0.6 Å into the Si from interface 1, the upper (001) face of Si under SiO₂", "note": "In HSE06 and r²SCAN the H that is given off ends bonded to Si84, and not as a free atom.", "HSE06": 0.87, "HISS": 1.01, "LC-ωPBE": 1.1, "r²SCAN": 0.83, "r²SCAN+rVV10": 0.83, "RPBE": 0.79}, {"member": "a dangling bond on Si, backed by two Si and one O, at H114, 0.5 Å into the Si from interface 4, the lower (001) face of Si under SiO₂", "note": "In HSE06 and r²SCAN the H that is given off ends bonded to Si1, and not as a free atom.", "HSE06": 1.03, "HISS": 0.99, "LC-ωPBE": 0.94, "r²SCAN": 1.08, "r²SCAN+rVV10": 1.08, "RPBE": 1.14}], "agreement": {"margin": 0.05, "all methods": {"on_each_member's_sign": {"agree": 2, "disagree": 0}, "on_each_pair's_order": {"agree": 0, "disagree": 1}}, "HISS against HSE06": {"on_each_member's_sign": {"agree": 2, "disagree": 0}, "on_each_pair's_order": {"agree": 0, "disagree": 0, "too_close_to_tell": 1}, "mean_difference": 0.05, "mean_absolute_difference_as_percent_of_the_mean_size": 9.5, "mean_absolute_difference_in_changes_between_members_as_percent_of_their_mean_size": 112.5}, "LC-ωPBE against HSE06": {"on_each_member's_sign": {"agree": 2, "disagree": 0}, "on_each_pair's_order": {"agree": 0, "disagree": 1}, "mean_difference": 0.07, "mean_absolute_difference_as_percent_of_the_mean_size": 16.8, "mean_absolute_difference_in_changes_between_members_as_percent_of_their_mean_size": 200.0}, "r²SCAN against HSE06": {"on_each_member's_sign": {"agree": 2, "disagree": 0}, "on_each_pair's_order": {"agree": 1, "disagree": 0}, "mean_difference": 0.005, "mean_absolute_difference_as_percent_of_the_mean_size": 4.7, "mean_absolute_difference_in_changes_between_members_as_percent_of_their_mean_size": 56.3}, "r²SCAN+rVV10 against HSE06": {"on_each_member's_sign": {"agree": 2, "disagree": 0}, "on_each_pair's_order": {"agree": 1, "disagree": 0}, "mean_difference": 0.005, "mean_absolute_difference_as_percent_of_the_mean_size": 4.7, "mean_absolute_difference_in_changes_between_members_as_percent_of_their_mean_size": 56.3}, "RPBE against HSE06": {"on_each_member's_sign": {"agree": 2, "disagree": 0}, "on_each_pair's_order": {"agree": 1, "disagree": 0}, "mean_difference": 0.015, "mean_absolute_difference_as_percent_of_the_mean_size": 10.0, "mean_absolute_difference_in_changes_between_members_as_percent_of_their_mean_size": 118.7}}}, {"quantity": "the reverse barrier, in eV", "methods_and_checks": ["Plane-wave PAW DFT, with waves that fade out about a cutoff of 510 eV and end at 561, the one k-point (¼, ¼, ¼) and 0.01 eV of Gaussian smearing. A learned potential proposed each route, and r²SCAN and HSE06 each relaxed its ends and its elastic band, unless a member's note says otherwise. The other hybrids are single points on HSE06's path, and the other functionals on r²SCAN's. Each member has its own lowest route, so the partner atoms can differ, as well as what the series changes. A route has a start and an end. Each is this route's own local minimum, with the reactants or the products side by side, and their lowest form can lie well under it. A site alone was relaxed once from the clean stack's structure, with no search for lower forms. Against 10 measured activation energies of H₂'s reaction with dangling bonds and of the H's loss, with zero-point terms, HSE06 was 0.35 eV off on average (16% of their size). That missed our marks, but beat predicting no change between like cases. The others' mean misses were: HISS 0.36 eV (17%), r²SCAN 0.39 eV (18%). At the Si and Ge of a channel, its barriers counted from H₂ in the gas were on average 0.33 eV too low (21%), and its energies to free an H atom 0.48 eV too high (18%). Some of the measured barriers count from H₂ dissolved in the oxide, which could move that first error by 0.1 eV (6%) either way. Those are all in Si, SiGe, SiC or SiO₂, and no other material's, passivant's or step's energy was checked."], "members": [{"member": "a dangling bond on Si, backed by two Si and one O, at H102, 0.6 Å into the Si from interface 1, the upper (001) face of Si under SiO₂", "note": "In HSE06 and r²SCAN the H that is given off ends bonded to Si84, and not as a free atom.", "HSE06": 0.73, "HISS": 0.86, "LC-ωPBE": 0.9, "r²SCAN": 0.69, "r²SCAN+rVV10": 0.68, "RPBE": 0.57}, {"member": "a dangling bond on Si, backed by two Si and one O, at H114, 0.5 Å into the Si from interface 4, the lower (001) face of Si under SiO₂", "note": "In HSE06 and r²SCAN the H that is given off ends bonded to Si1, and not as a free atom.", "HSE06": 1.42, "HISS": 1.47, "LC-ωPBE": 1.46, "r²SCAN": 1.44, "r²SCAN+rVV10": 1.41, "RPBE": 1.26}], "agreement": {"margin": 0.05, "all methods": {"on_each_member's_sign": {"agree": 2, "disagree": 0}, "on_each_pair's_order": {"agree": 1, "disagree": 0}}, "HISS against HSE06": {"on_each_member's_sign": {"agree": 2, "disagree": 0}, "on_each_pair's_order": {"agree": 1, "disagree": 0}, "mean_difference": 0.09, "mean_absolute_difference_as_percent_of_the_mean_size": 8.4, "mean_absolute_difference_in_changes_between_members_as_percent_of_their_mean_size": 11.6}, "LC-ωPBE against HSE06": {"on_each_member's_sign": {"agree": 2, "disagree": 0}, "on_each_pair's_order": {"agree": 1, "disagree": 0}, "mean_difference": 0.105, "mean_absolute_difference_as_percent_of_the_mean_size": 9.8, "mean_absolute_difference_in_changes_between_members_as_percent_of_their_mean_size": 18.8}, "r²SCAN against HSE06": {"on_each_member's_sign": {"agree": 2, "disagree": 0}, "on_each_pair's_order": {"agree": 1, "disagree": 0}, "mean_difference": -0.01, "mean_absolute_difference_as_percent_of_the_mean_size": 2.8, "mean_absolute_difference_in_changes_between_members_as_percent_of_their_mean_size": 8.7}, "r²SCAN+rVV10 against HSE06": {"on_each_member's_sign": {"agree": 2, "disagree": 0}, "on_each_pair's_order": {"agree": 1, "disagree": 0}, "mean_difference": -0.03, "mean_absolute_difference_as_percent_of_the_mean_size": 2.8, "mean_absolute_difference_in_changes_between_members_as_percent_of_their_mean_size": 5.8}, "RPBE against HSE06": {"on_each_member's_sign": {"agree": 2, "disagree": 0}, "on_each_pair's_order": {"agree": 1, "disagree": 0}, "mean_difference": -0.16, "mean_absolute_difference_as_percent_of_the_mean_size": 14.9, "mean_absolute_difference_in_changes_between_members_as_percent_of_their_mean_size": 0.0}}}, {"quantity": "the reaction energy, in eV", "methods_and_checks": ["Plane-wave PAW DFT, with waves that fade out about a cutoff of 510 eV and end at 561, the one k-point (¼, ¼, ¼) and 0.01 eV of Gaussian smearing. A learned potential proposed each route, and r²SCAN and HSE06 each relaxed its ends and its elastic band, unless a member's note says otherwise. The other hybrids are single points on HSE06's path, and the other functionals on r²SCAN's. Each member has its own lowest route, so the partner atoms can differ, as well as what the series changes. A route has a start and an end. Each is this route's own local minimum, with the reactants or the products side by side, and their lowest form can lie well under it. A site alone was relaxed once from the clean stack's structure, with no search for lower forms. Against 10 measured activation energies of H₂'s reaction with dangling bonds and of the H's loss, with zero-point terms, HSE06 was 0.35 eV off on average (16% of their size). That missed our marks, but beat predicting no change between like cases. The others' mean misses were: HISS 0.36 eV (17%), r²SCAN 0.39 eV (18%). At the Si and Ge of a channel, its barriers counted from H₂ in the gas were on average 0.33 eV too low (21%), and its energies to free an H atom 0.48 eV too high (18%). Some of the measured barriers count from H₂ dissolved in the oxide, which could move that first error by 0.1 eV (6%) either way. Those are all in Si, SiGe, SiC or SiO₂, and no other material's, passivant's or step's energy was checked."], "members": [{"member": "a dangling bond on Si, backed by two Si and one O, at H102, 0.6 Å into the Si from interface 1, the upper (001) face of Si under SiO₂", "note": "In HSE06 and r²SCAN the H that is given off ends bonded to Si84, and not as a free atom.", "HSE06": 0.14, "HISS": 0.16, "LC-ωPBE": 0.2, "r²SCAN": 0.13, "r²SCAN+rVV10": 0.15, "RPBE": 0.22}, {"member": "a dangling bond on Si, backed by two Si and one O, at H114, 0.5 Å into the Si from interface 4, the lower (001) face of Si under SiO₂", "note": "In HSE06 and r²SCAN the H that is given off ends bonded to Si1, and not as a free atom.", "HSE06": -0.38, "HISS": -0.48, "LC-ωPBE": -0.52, "r²SCAN": -0.36, "r²SCAN+rVV10": -0.34, "RPBE": -0.12}], "agreement": {"margin": 0.05, "all methods": {"on_each_member's_sign": {"agree": 2, "disagree": 0}, "on_each_pair's_order": {"agree": 1, "disagree": 0}}, "HISS against HSE06": {"on_each_member's_sign": {"agree": 2, "disagree": 0}, "on_each_pair's_order": {"agree": 1, "disagree": 0}, "mean_difference": -0.04, "mean_absolute_difference_as_percent_of_the_mean_size": 23.1, "mean_absolute_difference_in_changes_between_members_as_percent_of_their_mean_size": 23.1}, "LC-ωPBE against HSE06": {"on_each_member's_sign": {"agree": 2, "disagree": 0}, "on_each_pair's_order": {"agree": 1, "disagree": 0}, "mean_difference": -0.04, "mean_absolute_difference_as_percent_of_the_mean_size": 38.5, "mean_absolute_difference_in_changes_between_members_as_percent_of_their_mean_size": 38.5}, "r²SCAN against HSE06": {"on_each_member's_sign": {"agree": 2, "disagree": 0}, "on_each_pair's_order": {"agree": 1, "disagree": 0}, "mean_difference": 0.005, "mean_absolute_difference_as_percent_of_the_mean_size": 5.8, "mean_absolute_difference_in_changes_between_members_as_percent_of_their_mean_size": 5.8}, "r²SCAN+rVV10 against HSE06": {"on_each_member's_sign": {"agree": 2, "disagree": 0}, "on_each_pair's_order": {"agree": 1, "disagree": 0}, "mean_difference": 0.025, "mean_absolute_difference_as_percent_of_the_mean_size": 9.6, "mean_absolute_difference_in_changes_between_members_as_percent_of_their_mean_size": 5.8}, "RPBE against HSE06": {"on_each_member's_sign": {"agree": 2, "disagree": 0}, "on_each_pair's_order": {"agree": 1, "disagree": 0}, "mean_difference": 0.17, "mean_absolute_difference_as_percent_of_the_mean_size": 65.4, "mean_absolute_difference_in_changes_between_members_as_percent_of_their_mean_size": 34.6}}}, {"quantity": "the top's height over the separated reactants, with the site neutral, any molecule in the gas and any carrier at the band edge of Si, in eV", "methods_and_checks": ["Plane-wave PAW DFT, with waves that fade out about a cutoff of 510 eV and end at 561, the one k-point (¼, ¼, ¼) and 0.01 eV of Gaussian smearing. A learned potential proposed each route, and r²SCAN and HSE06 each relaxed its ends and its elastic band, unless a member's note says otherwise. The other hybrids are single points on HSE06's path, and the other functionals on r²SCAN's. Each member has its own lowest route, so the partner atoms can differ, as well as what the series changes. A route has a start and an end. Each is this route's own local minimum, with the reactants or the products side by side, and their lowest form can lie well under it. A site alone was relaxed once from the clean stack's structure, with no search for lower forms. Against 10 measured activation energies of H₂'s reaction with dangling bonds and of the H's loss, with zero-point terms, HSE06 was 0.35 eV off on average (16% of their size). That missed our marks, but beat predicting no change between like cases. The others' mean misses were: HISS 0.36 eV (17%), r²SCAN 0.39 eV (18%). At the Si and Ge of a channel, its barriers counted from H₂ in the gas were on average 0.33 eV too low (21%), and its energies to free an H atom 0.48 eV too high (18%). Some of the measured barriers count from H₂ dissolved in the oxide, which could move that first error by 0.1 eV (6%) either way. Those are all in Si, SiGe, SiC or SiO₂, and no other material's, passivant's or step's energy was checked."], "members": [{"member": "a dangling bond on Si, backed by two Si and one O, at H102, 0.6 Å into the Si from interface 1, the upper (001) face of Si under SiO₂", "note": "In HSE06 and r²SCAN the H that is given off ends bonded to Si84, and not as a free atom.", "HSE06": 1.02, "HISS": 1.13, "LC-ωPBE": 1.25, "r²SCAN": 0.92, "r²SCAN+rVV10": 0.82, "RPBE": 1.18}, {"member": "a dangling bond on Si, backed by two Si and one O, at H114, 0.5 Å into the Si from interface 4, the lower (001) face of Si under SiO₂", "note": "In HSE06 and r²SCAN the H that is given off ends bonded to Si1, and not as a free atom.", "HSE06": 0.93, "HISS": 0.85, "LC-ωPBE": 0.84, "r²SCAN": 0.91, "r²SCAN+rVV10": 0.8, "RPBE": 1.22}], "agreement": {"margin": 0.05, "all methods": {"on_each_member's_sign": {"agree": 2, "disagree": 0}, "on_each_pair's_order": {"agree": 0, "disagree": 0, "too_close_to_tell": 1}}, "HISS against HSE06": {"on_each_member's_sign": {"agree": 2, "disagree": 0}, "on_each_pair's_order": {"agree": 1, "disagree": 0}, "mean_difference": 0.015, "mean_absolute_difference_as_percent_of_the_mean_size": 9.7, "mean_absolute_difference_in_changes_between_members_as_percent_of_their_mean_size": 211.1}, "LC-ωPBE against HSE06": {"on_each_member's_sign": {"agree": 2, "disagree": 0}, "on_each_pair's_order": {"agree": 1, "disagree": 0}, "mean_difference": 0.07, "mean_absolute_difference_as_percent_of_the_mean_size": 16.4, "mean_absolute_difference_in_changes_between_members_as_percent_of_their_mean_size": 355.6}, "r²SCAN against HSE06": {"on_each_member's_sign": {"agree": 2, "disagree": 0}, "on_each_pair's_order": {"agree": 0, "disagree": 0, "too_close_to_tell": 1}, "mean_difference": -0.06, "mean_absolute_difference_as_percent_of_the_mean_size": 6.2, "mean_absolute_difference_in_changes_between_members_as_percent_of_their_mean_size": 88.9}, "r²SCAN+rVV10 against HSE06": {"on_each_member's_sign": {"agree": 2, "disagree": 0}, "on_each_pair's_order": {"agree": 0, "disagree": 0, "too_close_to_tell": 1}, "mean_difference": -0.165, "mean_absolute_difference_as_percent_of_the_mean_size": 16.9, "mean_absolute_difference_in_changes_between_members_as_percent_of_their_mean_size": 77.8}, "RPBE against HSE06": {"on_each_member's_sign": {"agree": 2, "disagree": 0}, "on_each_pair's_order": {"agree": 0, "disagree": 0, "too_close_to_tell": 1}, "mean_difference": 0.225, "mean_absolute_difference_as_percent_of_the_mean_size": 23.1, "mean_absolute_difference_in_changes_between_members_as_percent_of_their_mean_size": 144.4}}}, {"quantity": "the reaction energy between the separated reactants and products, in eV", "methods_and_checks": ["Plane-wave PAW DFT, with waves that fade out about a cutoff of 510 eV and end at 561, the one k-point (¼, ¼, ¼) and 0.01 eV of Gaussian smearing. A learned potential proposed each route, and r²SCAN and HSE06 each relaxed its ends and its elastic band, unless a member's note says otherwise. The other hybrids are single points on HSE06's path, and the other functionals on r²SCAN's. Each member has its own lowest route, so the partner atoms can differ, as well as what the series changes. A route has a start and an end. Each is this route's own local minimum, with the reactants or the products side by side, and their lowest form can lie well under it. A site alone was relaxed once from the clean stack's structure, with no search for lower forms. Against 10 measured activation energies of H₂'s reaction with dangling bonds and of the H's loss, with zero-point terms, HSE06 was 0.35 eV off on average (16% of their size). That missed our marks, but beat predicting no change between like cases. The others' mean misses were: HISS 0.36 eV (17%), r²SCAN 0.39 eV (18%). At the Si and Ge of a channel, its barriers counted from H₂ in the gas were on average 0.33 eV too low (21%), and its energies to free an H atom 0.48 eV too high (18%). Some of the measured barriers count from H₂ dissolved in the oxide, which could move that first error by 0.1 eV (6%) either way. Those are all in Si, SiGe, SiC or SiO₂, and no other material's, passivant's or step's energy was checked."], "members": [{"member": "a dangling bond on Si, backed by two Si and one O, at H102, 0.6 Å into the Si from interface 1, the upper (001) face of Si under SiO₂", "note": "In HSE06 and r²SCAN the H that is given off ends bonded to Si84, and not as a free atom.", "HSE06": 1.01, "HISS": 0.93, "LC-ωPBE": 0.89, "r²SCAN": 1.12, "r²SCAN+rVV10": 1.09, "RPBE": 1.26}, {"member": "a dangling bond on Si, backed by two Si and one O, at H114, 0.5 Å into the Si from interface 4, the lower (001) face of Si under SiO₂", "note": "In HSE06 and r²SCAN the H that is given off ends bonded to Si1, and not as a free atom.", "HSE06": 0.89, "HISS": 0.82, "LC-ωPBE": 0.79, "r²SCAN": 1.02, "r²SCAN+rVV10": 0.99, "RPBE": 1.09}], "agreement": {"margin": 0.05, "all methods": {"on_each_member's_sign": {"agree": 2, "disagree": 0}, "on_each_pair's_order": {"agree": 1, "disagree": 0}}, "HISS against HSE06": {"on_each_member's_sign": {"agree": 2, "disagree": 0}, "on_each_pair's_order": {"agree": 1, "disagree": 0}, "mean_difference": -0.075, "mean_absolute_difference_as_percent_of_the_mean_size": 7.9, "mean_absolute_difference_in_changes_between_members_as_percent_of_their_mean_size": 8.3}, "LC-ωPBE against HSE06": {"on_each_member's_sign": {"agree": 2, "disagree": 0}, "on_each_pair's_order": {"agree": 1, "disagree": 0}, "mean_difference": -0.11, "mean_absolute_difference_as_percent_of_the_mean_size": 11.6, "mean_absolute_difference_in_changes_between_members_as_percent_of_their_mean_size": 16.7}, "r²SCAN against HSE06": {"on_each_member's_sign": {"agree": 2, "disagree": 0}, "on_each_pair's_order": {"agree": 1, "disagree": 0}, "mean_difference": 0.12, "mean_absolute_difference_as_percent_of_the_mean_size": 12.6, "mean_absolute_difference_in_changes_between_members_as_percent_of_their_mean_size": 16.7}, "r²SCAN+rVV10 against HSE06": {"on_each_member's_sign": {"agree": 2, "disagree": 0}, "on_each_pair's_order": {"agree": 1, "disagree": 0}, "mean_difference": 0.09, "mean_absolute_difference_as_percent_of_the_mean_size": 9.5, "mean_absolute_difference_in_changes_between_members_as_percent_of_their_mean_size": 16.7}, "RPBE against HSE06": {"on_each_member's_sign": {"agree": 2, "disagree": 0}, "on_each_pair's_order": {"agree": 1, "disagree": 0}, "mean_difference": 0.225, "mean_absolute_difference_as_percent_of_the_mean_size": 23.7, "mean_absolute_difference_in_changes_between_members_as_percent_of_their_mean_size": 41.7}}}]}